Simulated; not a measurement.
{"formula": "AgOs(PO4)2", "space_group": "C2/m", "property": "band gap", "method": {"name": "HSE06, without phonons or spin–orbit coupling", "program": "dft", "known_error": "In our one test on a magnet of a 4d or 5d metal HSE06's gap was about 2 eV wider than the measured one, and in 44 magnetic insulators of 3d metals it missed by 0.7 eV on average."}, "notes": ["Whether the gap is direct is judged in the zone of the magnetic cell, which is twice as large as the crystal's primitive cell and folds its bands.", "Spin–orbit coupling, which is left out, may change this gap.", "The remaining notes are on the crystal's structure and ground state.", "The magnetic orders were compared without spin–orbit coupling, which is strong on Os, and can change which is lowest.", "r²SCAN can choose the wrong magnetic order, or give one to a crystal that really has none."], "caution": "The crystal's structure or ground state is in some doubt; see the notes after the results.", "values": {"band_gap_eV": 1.6, "gap_type": "indirect, but nearly direct", "least_direct_gap_eV": 1.61, "band_gap_with_spin_orbit_eV": null}, "structure": {"cell": {"a": 8.121, "b": 5.203, "c": 7.632, "beta": 94.47}, "sites": [["Ag", "2a", 0, 0, 0], ["Os", "2c", 0, 0, 0.5], ["P", "4i", 0.3394, 0, 0.2913], ["O", "4i", 0.2285, 0, 0.4482], ["O", "4i", 0.254, 0, 0.1129], ["O", "8j", 0.0454, 0.2602, 0.6818]], "relaxed_in": "r²SCAN", "starting_structure": "a calculated one from the Alexandria database"}, "ground_state": {"method": "r²SCAN", "program": "dft", "energy_above_hull_meV_per_atom": 26, "band_gap_eV": 0.69, "band_gap_with_spin_orbit_eV": 0.61, "magnetic_order": "antiferromagnetic"}, "notes_on_the_results": {"notes": ["HSE06 with spin–orbit coupling isn't set up here for magnets. The change that the coupling makes in r²SCAN would leave a gap of 1.52 eV, but what it does to this partly filled shell there needn't hold in HSE06.", "The remaining notes are on the crystal's structure and ground state.", "In its magnetic order, a distortion strains the crystal by up to 0.5% and shifts atoms by up to 0.07 Å, which is averaged out in the structure that is given."]}, "run_times": {"this_property": ["HSE06 single point with band energies (24 atoms, 32 k-points, bands at 1 k-point, spin-polarised): 2.5 min on 16 vCPUs (Intel Xeon)."]}}